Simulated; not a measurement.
{"formula": "BaCo3(P2O7)2", "space_group": "P2_1/c", "property": "electronic permittivity and Born charges", "method": {"name": "HSE06 perturbation theory, with the ions held, on the structure from r²SCAN+U (U = 2.3 eV on Co), in its magnetic order", "program": "dft", "known_error": "In our tests of HSE06 on 15 magnetic insulators, beside four in which it gave no value or didn't finish, the electronic permittivity was typically 6% from the measured one, and no crystal's mean error was much over 10%, except in two compounds of Eu, whose values were 20 and 51% too high."}, "notes": ["The indices and the reflectance, at normal incidence, hold well below the gap and above the vibrations, and the polarisability is by Clausius and Mossotti's relation. A single permittivity is a mean over directions, and the single index and the reflectance follow from the mean electronic permittivity. The principal indices are listed lowest first, and the birefringence is their spread.", "Tensors have x along a and y in the plane of a and b, and a Born tensor is that of the atom at its site's listed position, with a row for each direction of the field. An element's sites are numbered in the structure's order.", "The structure's stability wasn't tested in HSE06.", "The remaining notes are on the crystal's structure and ground state.", "In our tests on oxides, the gap in r²SCAN with a U missed measured ones by 0.5 eV on average, and was about as often too wide as too narrow.", "r²SCAN+U can choose the wrong magnetic order, or give one to a crystal that really has none."], "structure": {"cell": {"a": 7.598, "b": 7.847, "c": 9.68, "beta": 112.83}, "sites": [["Ba", "2a", 0, 0, 0], ["Co", "2b", 0.5, 0, 0], ["Co", "4e", 0.3158, 0.123, 0.4739], ["P", "4e", 0.1103, 0.0478, 0.6991], ["P", "4e", 0.3996, 0.703, 0.1964], ["O", "4e", 0.0897, 0.5076, 0.8105], ["O", "4e", 0.1265, 0.165, 0.5812], ["O", "4e", 0.1926, 0.6358, 0.1792], ["O", "4e", 0.2343, 0.1106, 0.8586], ["O", "4e", 0.361, 0.6268, 0.6176], ["O", "4e", 0.4784, 0.5765, 0.1149], ["O", "4e", 0.49, 0.2078, 0.134]], "relaxed_in": "r²SCAN+U (U = 2.3 eV on Co)", "starting_structure": "a measured one from the Crystallography Open Database"}, "values": {"electronic_permittivity": 2.89, "refractive_index": 1.7, "principal_refractive_indices": [1.684, 1.697, 1.72], "birefringence": 0.036, "reflectance_below_the_gap": 0.067, "electronic_polarisability_Å3_per_formula_unit": 24.6, "electronic_permittivity_tensor": [[2.9, 0, -0.03], [0, 2.84, 0], [-0.03, 0, 2.94]], "born_charges_e": [{"site": "Ba", "mean": 2.77, "tensor": [[2.89, 0.06, -0.17], [-0.09, 2.69, -0.13], [-0.02, -0.06, 2.74]]}, {"site": "Co1", "mean": 2.3, "tensor": [[2.2, -0.03, -0.16], [0.27, 2.25, -0.17], [-0.18, 0.03, 2.44]]}, {"site": "Co2", "mean": 2.4, "tensor": [[2.56, 0.07, 0.14], [0.1, 2.27, 0.06], [0.03, 0.16, 2.36]]}, {"site": "P1", "mean": 3.58, "tensor": [[3.68, -0.21, -0.15], [0.27, 3.26, 0.05], [0.11, 0.09, 3.81]]}, {"site": "P2", "mean": 3.71, "tensor": [[3.41, -0.03, -0.12], [0.32, 3.75, -0.02], [-0.26, -0.06, 3.97]]}, {"site": "O1", "mean": -1.71, "tensor": [[-2.31, 0.43, -0.17], [0.39, -1.14, 0.19], [-0.3, 0.25, -1.67]]}, {"site": "O2", "mean": -1.67, "tensor": [[-1.56, -0.1, 0.36], [-0.25, -1.66, 0.48], [0.42, 0.43, -1.79]]}, {"site": "O3", "mean": -1.83, "tensor": [[-2.32, -1.01, 0], [-1.01, -2.07, 0.07], [-0.02, 0.11, -1.1]]}, {"site": "O4", "mean": -1.81, "tensor": [[-1.56, -0.02, -0.21], [-0.18, -1.46, -0.4], [-0.37, -0.33, -2.41]]}, {"site": "O5", "mean": -1.74, "tensor": [[-1.51, 0.1, 0.09], [0.1, -2.16, -0.74], [0.06, -0.63, -1.55]]}, {"site": "O6", "mean": -1.72, "tensor": [[-1.85, 0.21, 0.48], [0.13, -1.74, -0.49], [0.51, -0.5, -1.56]]}, {"site": "O7", "mean": -1.76, "tensor": [[-1.08, 0.19, -0.25], [0.25, -1.53, 0.14], [-0.07, -0.04, -2.66]]}]}, "ground_state": {"method": "r²SCAN+U", "program": "dft", "energy_above_hull_meV_per_atom": 0, "magnetic_order": "antiferromagnetic"}, "run_times": {"this_property": ["HSE06 single point (44 atoms, 6 k-points, spin-polarised): 14 min on 16 vCPUs (AMD EPYC).", "HSE06 DFPT permittivity and Born charges with their ground state (44 atoms, 6 k-points, spin-polarised): 54 min on 32 vCPUs (AMD EPYC).", "Together these used 33 vCPU-hours."]}}